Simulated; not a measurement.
{"formula": "SrCuTeF", "space_group": "P4/nmm", "property": "orbital make-up of the electronic states", "method": {"name": "r²SCAN, with Löwdin's projections of the states", "program": "our DFT code", "known_error": "In our tests on 61 crystals, our DFT code and VASP agreed within 0.05 eV on a centre and 1 point on a share nine times in ten, but another choice of orbitals often changes a share by 10 to 60% of itself, and typically moves a centre by 0.1 eV, or by 0.3 for an early metal's d and 0.7 for a metal's p."}, "notes": ["Our DFT code projects the states on free atoms' orbitals, made orthogonal by Löwdin's method, and our own script averages over energy, so counts and shares are approximate.", "A shell's centre is the mean energy of the middle 80% of its filled states, over all its element's atoms, and its marks are the means around their 10% and 90% points. Its count includes its share of the bonds, so a formally empty shell has one too.", "What a shell has below the lowest energy that is counted, as in the 2s bands of N, O and F, is left out, so its count can be short.", "Energies are from the valence-band top, and states are counted down to −12 eV, or −17 for Te 5s. A shell may have gaps between its marks, so its centre is a mean and needn't be a level. Weight in a distant band can pull a mark far out, and the centre too.", "The shares of the highest filled and the lowest empty state are means over any states that are degenerate with them. Those within 0.3 eV can differ, since a flatter band nearby can outweigh that state.", "The empty d shell of Sr is projected on for the shares, and not for the counts.", "The d shell of Sr is wide enough to take in part of the neighbours' states, so its weight in the filled states can be too high.", "These states are calculated without spin–orbit coupling, which would split Te 5p.", "The remaining notes are on the crystal's structure and ground state.", "r²SCAN puts Cu's and Ag's filled d levels too high, so such a compound's gap is typically 0.6 to 1.1 eV too narrow, and can close.", "With spin–orbit coupling a gap in r²SCAN is usually too narrow, so it needn't be nearer the real one than the gap without."], "caution": "Some of these results are doubtful; see the notes after them.", "structure": {"origin_choice": 2, "cell": {"a": 4.24, "c": 9.206}, "sites": [["Sr", "2c", 0.25, 0.25, 0.3542], ["Cu", "2a", 0.75, 0.25, 0], ["Te", "2c", 0.25, 0.25, 0.8261], ["F", "2b", 0.75, 0.25, 0.5]], "relaxed_in": "r²SCAN", "starting_structure": "a calculated one from the Materials Project"}, "values": {"filled_shells": {"Cu 3d": {"electrons_per_atom": 9.9, "centre_eV": -2.32, "lower_mark_eV": -3.6, "upper_mark_eV": -1.1}, "Te 5s": {"electrons_per_atom": 1.8, "centre_eV": -11.71, "lower_mark_eV": -12.2, "upper_mark_eV": -9.3}, "Te 5p": {"electrons_per_atom": 5.1, "centre_eV": -3.23, "lower_mark_eV": -5.2, "upper_mark_eV": -0.8}, "F 2p": {"electrons_per_atom": 5.8, "centre_eV": -6.45, "lower_mark_eV": -6.9, "upper_mark_eV": -5.9}}, "shares_within_0.3_eV_of_the_valence_band_top_percent": {"Te 5p": 55, "Cu 3d": 36, "Sr 4d": 6, "Te 5s": 1, "the rest": 2}, "shares_within_0.3_eV_of_the_conduction_band_bottom_percent": {"Sr 4d": 32, "Cu 3d": 5, "Te 5p": 2, "the rest": 61}, "shares_of_the_highest_filled_state_percent": {"Te 5p": 59, "Cu 3d": 34, "Sr 4d": 5, "the rest": 1}, "shares_of_the_lowest_empty_state_percent": {"Sr 4d": 34, "Cu 3d": 5, "the rest": 61}}, "ground_state": {"method": "r²SCAN", "program": "our DFT code", "energy_above_hull_meV_per_atom": 11, "magnetic_order": "none"}, "notes_on_the_results": {"notes": ["The rest of the states lies in shells that aren't named, such as most elements' outer s, or in no orbital, as between the atoms. At the conduction-band bottom it is so large that the named shells are a poor description. Most metals' empty p shells aren't projected on, so their neighbours' counts and shares take in part of that weight."]}, "run_times": {"this_property": ["Our DFT code, r²SCAN single point with density of states, 2 runs (8 atoms, 108 k-points, 1,014-point k-mesh for the density of states): 5 to 12 s each on 16 vCPUs (AMD EPYC).", "Of these, the runs added for the analysis of the shells used 3.2 vCPU-minutes.", "Of these, the runs added for the analysis of the band edges used 80 vCPU-seconds."]}}